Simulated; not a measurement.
{"step": "Rh(CH2CHCHCH2)(Cp)* → Rh(CH2CHCHCH2)* + (Cp)*", "covered_by": "(Cp)*, 3 in the cell, or 1.9 a nm²", "abbreviations": {"Cp": "cyclopentadienyl, C5H5"}, "face": "Rh(111)", "about": "Part of a network of reactions for the thermal atomic layer deposition of Rh on itself. The slab was cut from the crystal at rev-vdW-DF2's lattice (a = 3.811 Å), and is 6.6 Å thick, with its lowest 50% of atoms held. In rev-vdW-DF2's tests of this slab with Cl, CO and an adatom, a finer k-mesh than the energies' moved an energy of adsorption by up to 0.01 eV (0.6%), a wider cell (where the site was the same) by 0.04 eV (2.1%), and more held layers by 0.06 eV (3.0%), where the percentages are of those energies' mean size. The clean slab has no moment in rev-vdW-DF2, but r²SCAN+rVV10 has a magnetic state that is 3 meV an atom lower, which isn't used.", "method": "Plane-wave PAW DFT in our DFT code. rev-vdW-DF2 made the structures and vibrations, from starts that learned potentials proposed, and r²SCAN+rVV10, optB88-vdW and RPBE are single points on those structures. optB88-vdW is close kin to rev-vdW-DF2, so their agreement shows little. RPBE has no dispersion, so it binds large fragments too weakly, to the slab and to each other. A star marks what is adsorbed. Energies are electronic, with no zero-point energy unless they say so. PET-MAD ran with D3 dispersion. The slab is Rh100, with its lowest 50 atoms held, in a cell of 1.57 nm² by 25 Å, with a dipole correction. Its k-mesh is 2×2 shifted for structures and 3×3 for energies, which are extrapolated from a Gaussian smearing of 0.2 eV. Each energy had a search for lower electronic states. rev-vdW-DF2's also tested for a magnet, and the other methods have spin only where it found one. In a bond or a structure the slab's atoms are marked (s) and the layer's (l), and z is from the slab's highest atom under the layer alone. Atoms count as bonded within 1.22 times the sum of their covalent radii plus 0.1 Å, and hollows of different stacking aren't told apart. Wavenumbers are with the slab held still, so by the reduced mass the stretch of a bond to one of its atoms is too low, by up to about half where that atom is much the lighter. The layer is held still too, so the stretch of a heavy atom's bond to one of its light atoms can be several times too low. The layer's copies are spectators, and whatever the equation names is added to them. Every structure has that same count, which stay whole on the slab but are arranged anew, and its energy is taken against the layer alone, as its own search arranged it, which needn't be the lowest way. What is added can squeeze the spectators into the rest of a small cell, which can cost more than on a wide face at this coverage. Only a metal atom that is added, bare or in a complex, may bond to spectators, and not if one of its ligands is their like. Any other bond to one counts as another species, and so as another step. Whether such a layer would form, or last at a process's temperature, isn't tested here. Each reactant and product is at its lowest found, in a cell of its own with the whole layer. But Rh(CH2CHCHCH2)(Cp)* was sought by landing the free molecule, so a lower form may lie behind a barrier. A path may pass through such a form, and the values still count from the given one.", "the_layer_alone_in_rev-vdW-DF2": {"copies_by_their_bonds": {"C to 1 Rh (×5)": 3}}, "search": "The learned potential PET-MAD began 32 scans, tried tops in 64 further arrangements of the spectators, and refined the lowest. DFT tried 2 of its lowest paths, and a lower one may exist. Moves between sites, of the spectators too, are taken to be faster than the step.", "known_errors": ["Against 15 barriers of small molecules on Ru, Rh, Ir and NiAl, derived from measurements (three are those of functionals that match molecular beams, one of them RPBE), the mean absolute error was 0.41 eV (46% of the mean size) in rev-vdW-DF2, 0.50 (55%) in r²SCAN+rVV10, 0.35 (39%) in optB88-vdW and 0.16 (18%) in RPBE. On average rev-vdW-DF2 put the 7 from the gas 0.56 eV (77%) too low, the 5 splittings on the surface 0.29 eV (31%) too low and the 3 recombinations 0.28 eV (22%) too high. In rev-vdW-DF2, 29 differences between them of over 0.2 eV (0.87 on average) were 58% off, and 86% had the right sign. So rev-vdW-DF2 missed our pass mark (0.2 eV and 25%, with differences under 50% off and 85% right in sign). RPBE met it. Trends between faces are barely tested. No measured case had a halogen, a precursor or a large ligand, or was on Mo or a silicide.", "In all 26 whole reactions that were checked against tabulated enthalpies (of metal halides, carbonyls and RuO₄), all four methods put the way from the gaseous precursor to the film too far uphill, by a mean 1.6 to 1.9 eV a molecule (47% to 57% of the mean size). Their spread doesn't show this error, and how it's shared among the steps is unknown.", "That check is of clean faces. Among spectators only two values were checked, water's binding among O on Ru and CO's barrier to burning among O on Rh (with 0.44 of a layer, against the measured 0.5), and the mean absolute error was 0.18 eV (20% of the mean size) in rev-vdW-DF2, 0.33 (37%) in r²SCAN+rVV10, 0.18 (21%) in optB88-vdW and 0.27 (30%) in RPBE. These are too few for a pass.", "A lower arrangement may exist. A fragment that is no step's reactant has seldom had such a start.", "Of 161 random states and tops on covered faces, a search twice as long from another seed found one lower by over 0.1 eV for 29 (18%), by 1.12 eV at most, and only a higher one for 25. It found one for 1 of the 2 that had none.", "In 14 random cases with no spin in the narrower cells, VASP's r²SCAN+rVV10 gave the saddles' heights over their two ends within 0.008 eV of this program's on average (1.0% of their mean size), and 0.04 eV at worst."], "outcome": "On the lowest proposed path DFT found no saddle, and its start relaxed straight to the products. The top is no stationary point: DFT relaxed it with its reacting coordinates held where PET-MAD's path was highest, and with springs on any other bond within the adsorbate that was about to part.", "top_above_the_reactants_eV": {"covered": {"rev-vdW-DF2": -0.03, "r²SCAN+rVV10": -0.1, "optB88-vdW": 0.01, "RPBE": -0.08, "range": "0.11 eV, of values near zero (0.11 eV without RPBE)"}, "clean": {"rev-vdW-DF2": 0.0, "r²SCAN+rVV10": 0.0, "optB88-vdW": -0.02, "RPBE": -0.03}}, "top_above_the_free_molecule_eV": {"covered": {"rev-vdW-DF2": -1.68, "r²SCAN+rVV10": -2.15, "optB88-vdW": -1.65, "RPBE": 1.31, "range": "3.46 eV, 204% of their mean size (0.50 eV without RPBE)", "signs": "differ, but only by RPBE's"}, "clean": {"rev-vdW-DF2": -2.83, "r²SCAN+rVV10": -3.29, "optB88-vdW": -2.82, "RPBE": -0.6}}, "entrance": "PET-MAD pressed the molecule through the layer onto the slab and lifted it off in several ways, and DFT relaxed only the highest point of the lowest one or two, with the height of its centre held and springs that keep its bonds from stretching far, which can raise it. A point whose layer then moved by over 0.8 Å is passed over, so the easiest way in may be lower. It lay 4.7 Å from the slab, and at -0.33 eV against the free molecule in rev-vdW-DF2. So no clear barrier over the gas was seen, but the potential may hide one further in.", "rates": {"about": "By transition-state theory, at kT/h over the highest in free energy of the top and the two sides, with no tunnelling, diffusion or count of equivalent paths. Where two fragments meet, a constant is per site, and is to be multiplied by both coverages. The adsorbate's atoms vibrate harmonically on a rigid slab, with imaginary modes and those under 50 cm⁻¹ raised to that, which understates the entropy of what is loosely bound. They leave out the layer's own vibrations and the entropy of its arrangements. The products apart have no energy here, so no rise to them is counted.", "°C": [200, 300, 400], "forward": {"rev-vdW-DF2_zero_point_change_to_the_top_eV": -0.02, "rev-vdW-DF2_prefactor_over_the_top_at_300_°C_per_s": "3.5e+12", "log10_rate_constant_per_s": {"rev-vdW-DF2": [13.0, 13.0, 12.9], "r²SCAN+rVV10": [13.0, 13.1, 13.1], "optB88-vdW": [12.7, 12.7, 12.7], "RPBE": [13.0, 13.1, 13.1], "range": [0.3, 0.4, 0.4], "range_without_RPBE": [0.3, 0.4, 0.4]}}, "from_the_gas": {"about": "Of an ideal gas that is trapped at every collision, and then either leaves or takes this step, on 15 sites a nm². It assumes a free way to where the path begins, which may be a ready hole in the layer, so the real chance may be orders of magnitude lower.", "collisions_per_site_and_s_at_10_Pa": [5400.0, 4900.0, 4500.0], "log10_chance_per_collision_if_the_way_in_is_free": {"rev-vdW-DF2": [0.0, 0.0, 0.0], "r²SCAN+rVV10": [0.0, 0.0, 0.0], "optB88-vdW": [0.0, 0.0, 0.0], "RPBE": [-21.0, -18.2, -16.3], "range": [21.0, 18.2, 16.3], "range_without_RPBE": [0.0, 0.0, 0.0]}}}, "in_rev-vdW-DF2": {"apart": {"Rh(CH2CHCHCH2)(Cp)*": "Rh to 4 Rh; C to 1 Rh (×4)"}, "along_the_path": {"top": {"eV_against_the_top_on_the_structures_mesh": 0.0, "parting_Rh1–C14_Å": 2.46, "bonded": "Rh to 3 Rh; C to 1 Rh (×5)"}, "after": {"eV_against_the_top_on_the_structures_mesh": -0.46, "parting_Rh1–C14_Å": 3.42, "bonded": "Rh to 3 Rh; C to 1 Rh (×5)"}}, "at_the_top": {"bonds_to_the_slab_Å": {"Rh1–Rh(s)": [2.62, 2.7, 2.8], "C12–Rh(s)": [2.16], "C14–Rh(s)": [2.1], "C16–Rh(s)": [2.2], "C18–Rh(s)": [2.15], "C20–Rh(s)": [2.22]}, "own_bonds_Å": {"Rh1–C2": 2.27, "Rh1–C5": 2.15, "C2–C5": 1.41, "Rh1–C7": 2.13, "C5–C7": 1.44, "Rh1–C9": 2.23, "C7–C9": 1.42, "Rh1–C14": 2.46, "C12–C14": 1.49, "Rh1–H15": 1.86, "C14–H15": 1.14, "C14–C16": 1.48, "C16–C18": 1.43, "C12–C20": 1.43, "C18–C20": 1.47}, "bader_charge_e": -0.19, "bader_charges_e": {"Rh1": 0.27, "C2": -0.11, "C5": -0.06, "C7": -0.07, "C9": -0.11, "C12": -0.08, "C14": -0.14, "C16": -0.09, "C18": -0.09, "C20": -0.09}, "work_function_eV": {"the_layer_alone": 4.02, "with_it": 3.78}, "wavenumbers_cm-1": "31i 71 89 114 123 155 170 176 190 251 286 321 350 361 376 421 444 562 567 603 706 723 742 748 762 763 824 847 852 867 873 879 908 917 921 979 1001 1038 1039 1050 1125 1155 1172 1211 1232 1293 1333 1348 1368 1421 1479 1487 2432 3038 3051 3055 3066 3068 3079 3108 3133 3156 3176", "to_the_nearest_spectators_Å": ["H21–H(l) 1.87", "H17–H(l) 1.98", "H3–H(l) 1.98"], "structure_Å": "Rh1 0.00 0.00 2.07; C2 0.56 1.36 3.80; H3 1.19 2.24 3.67; H4 0.90 0.67 4.57; C5 -0.80 1.44 3.45; H6 -1.23 2.36 3.03; C7 -1.58 0.24 3.48; H8 -2.61 0.27 3.13; C9 -0.95 -0.97 3.84; H10 -1.49 -1.92 3.73; H11 -0.17 -1.00 4.60; C12 3.46 -0.86 2.02; H13 3.71 0.11 2.45; C14 2.06 -1.34 1.95; H15 1.41 -0.95 2.81; C16 2.14 -2.82 1.95; H17 1.30 -3.42 2.29; C18 3.52 -3.22 2.01; H19 3.88 -4.16 2.42; C20 4.34 -1.99 2.04; H21 5.32 -1.99 2.49; Rh(s) 1.53 -1.01 -0.05; Rh(s) 0.21 1.33 -0.18; Rh(s) -1.12 -1.05 -0.15; Rh(s) 4.28 -1.05 0.03; Rh(s) 2.90 -3.40 -0.03; H(l) 6.70 -0.72 2.47; H(l) 1.64 -5.35 2.52; H(l) 2.48 2.12 2.17"}}, "notes": ["Where a top lies below the reactants or the products, the barrier is only the rise to the higher of those.", "In RPBE the reactant lies above the free molecule at this structure, so barriers and rates from that state mean little there."], "doubts": ["Some of these results are doubtful; see the notes after them."], "notes_on_the_results": {"doubts": ["Rh(CH2CHCHCH2)(Cp)* has a ring that lies on the surface, and holds its Rh by only one carbon, so it's well on the way to splitting.", "In rev-vdW-DF2 1 of 5 starts of Rh(CH2CHCHCH2)(Cp)* didn't stay as they were. The lowest of those became Rh(CH2CHCHCH2)* + (Cp)*, 0.58 eV below the given state, which may be short-lived.", "Rh(CH2CHCHCH2)(Cp)* on the clean face has a ring that lies on the slab, and holds its Rh by only one carbon, so it's well on the way to splitting.", "In rev-vdW-DF2 2 of 5 starts of Rh(CH2CHCHCH2)(Cp)* on the clean face didn't stay as they were. The lowest of those became Rh(CH2CHCHCH2)* + (Cp)*, 0.44 eV below the given state, which may be short-lived.", "Another path has a saddle in rev-vdW-DF2, at +0.28 eV from this top."]}, "run_times": ["a search for a fragment's layers with the learned potential PET-MAD (160 atoms): 1,438 s on 16 vCPUs (AMD EPYC).", "anneals by molecular dynamics, and relaxations with a learned potential, and not DFT (130 atoms): 100 s on one shared H100.", "relaxations with a learned potential, and not DFT (130 atoms): 1 s on one shared H100.", "rev-vdW-DF2 relaxation of a slab in our DFT code, 4 runs (130 atoms): 118 to 147 s each on 16 vCPUs (AMD EPYC).", "rev-vdW-DF2 single point on a slab in our DFT code, with a search for lower electronic states, 3 runs (130 to 151 atoms): 117 to 1,346 s each on 16 vCPUs (AMD EPYC, Intel Xeon).", "a search for a fragment's poses with the learned potential PET-MAD (121 atoms): 1,165 s on 16 vCPUs (AMD EPYC).", "a search for a step's saddles with the learned potential PET-MAD, 2 runs (121 to 151 atoms): 2,222 to 3,319 s each on 16 vCPUs (Intel Xeon).", "a search for a fragment's poses among spectators with the learned potential PET-MAD (151 atoms): 1,958 s on 16 vCPUs (AMD EPYC).", "rev-vdW-DF2 search for a saddle and its ends in our DFT code, with the learned potential PET-MAD choosing the steps (151 atoms): 2,917 s on 16 vCPUs (AMD EPYC).", "r²SCAN+rVV10 single point on a slab in our DFT code, with a search for lower electronic states, 2 runs (130 to 151 atoms): 287 to 479 s each on 16 vCPUs (AMD EPYC).", "optB88-vdW single point on a slab in our DFT code, with a search for lower electronic states, 2 runs (130 to 151 atoms): 89 to 190 s each on 16 vCPUs (AMD EPYC, Intel Xeon).", "RPBE single point on a slab in our DFT code, with a search for lower electronic states, 2 runs (130 to 151 atoms): 79 to 150 s each on 16 vCPUs (AMD EPYC, Intel Xeon).", "rev-vdW-DF2 force constants of an adsorbate by finite differences in our DFT code, 4 runs (151 atoms): 1,213 to 2,715 s each on 16 vCPUs (AMD EPYC, Intel Xeon)."]}